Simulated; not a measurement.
{"property": "XPS core-level shifts at a defect", "host": "rutile SnO₂", "formula": "SnO2", "space_group": "P4_2/mnm", "defect": "a vacancy of O", "symbol": "v_O(0)", "charge": 0, "series": ["Core-level shifts of the host's atoms around native defects in rutile SnO₂"], "method": "Every value is calculated by DFT, and not measured, in the plane-wave PAW program VASP 6.6.1. The cell has 120 sites, on a lattice from r²SCAN in our DFT code, with one mean-value k-point, a cutoff of 410 eV and the PAW files O and Sn_d. The start is the lowest state of this charge in an earlier search of many sites, shapes and spins, in r²SCAN and HSE06. Its relaxation is in the meta-GGA r²SCAN, as a closed shell. That state's bonds, charges and core levels are used to choose at most three atoms, within 5.5 Å of the defect. On that structure, r²SCAN, the screened hybrid HSE06 and the GGA PBEsol give each one's binding energy as the difference of two total energies (ΔSCF), without and with a whole core hole. Its electron leaves the cell, the valence electrons relax, and the atoms and the other core electrons are held. The hole has no spin, and there is no spin–orbit coupling. Such an energy holds a constant of the PAW file, so only its shift is given, from a reference in the same supercell. Our own code aligns each cell with the perfect one by its far atoms' core levels, and takes out the potential of a charged defect's images, as Kumagai and Oba's point charges (Phys. Rev. B 89, 195205) in the crystal's calculated static permittivity. Bader charges are from critic2, with the smooth valence density summed in the whole density's basins, so they can differ from all-electron ones. The warm-ups start from neutral atoms' density, which in a charged cell draws a harmless warning from VASP's mixer (BRMIX).", "definitions": "A positive shift is to a higher binding energy. It's that between two peaks of one sample, with one Fermi level, in the limit of few defects. A defect that moves the Fermi level also moves all the peaks together, which isn't counted. A charged defect's own potential is counted, with no screening by free carriers or by a nearby defect of the other sign. The initial-state part is from the Kohn–Sham core level in the ground state, and the screening part is the rest, which is negative where the electrons screen the hole better than at the reference. The final state is the one that an SCF with a closed shell reached, and there are no satellites, widths or intensities. Few atoms lie beside a dilute defect, so a shift doesn't show that its peak could be seen. A small v is a vacancy.", "lab_check": "This method missed its lab check, whose mark was a mean miss of 25%. On 36 shifts of a host's atom with one or two known bonds changed, r²SCAN's mean miss was 0.63 eV, or 56% of the measured shifts' mean size (59% in HSE06 and 52% in PBEsol). Of the 34 that were measured at 0.3 eV or more, it gave 33 the right sign and 1 almost no shift, but it gave the smaller shift of Si–H in silicon the wrong sign. All are lines of O, C, Si, Ge or As, so no metal's line was checked, and none was measured at a lone defect in a bulk crystal. They are of the same bond at a surface, at an interface or in a film, where its strain, screening and charge differ. Our shift was too large in 13 of the 14 where our defect was charged (mostly O–H), and too small in 15 of the 22 where it was neutral. On 6 shifts between two forms of a guest, mostly in heavily doped or implanted samples, r²SCAN's mean miss was 2.55 eV (89%), with every sign right. Most of that miss is from two shifts in SiO₂ between forms of opposite charge, which it made about 2.5 times too large.", "known_error": "In our tests in r²SCAN, a cell about twice as large moved 35 shifts at 16 charged defects by a mean 0.02 eV (1.5% of their mean size) and at most 0.08, and 12 shifts at 6 neutral ones by a mean 0.04 eV (6%) and at most 0.15, at a deep defect in silicon. A cutoff of 600 eV with harder PAW files for the light elements moved 20 shifts by a mean 0.01 eV (0.7%). Like atoms' core levels in the perfect cells differ by up to 0.04 eV, and mostly by under 0.01, so a shift of under 0.1 eV means little. Searching 61 defects again, with three times the random moves, found a lower state at 7 of their 183 stable charges (4%).", "notes": ["Any electrons in the empty site are counted in its neighbours' Bader charges, and can be shared out unevenly among like atoms, so only their sum is reliable."], "lines": [{"line": "Sn 3d", "atom": "Sn1", "which": "the Sn whose bonds the defect changes most, or one of several such, which is on or near a site of its own, 2.0 Å from the nearest part of the defect", "neighbours_in_r²SCAN": "5 O at 2.07 to 2.08 Å", "Bader_charge_in_r²SCAN_e": 2.12, "against": "the line of Sn in the perfect crystal", "shift_eV": {"r²SCAN": -0.47, "HSE06": -0.5, "PBEsol": -0.36}, "agreement_between_methods": "The three methods agree on the sign. They span 0.14 eV, or 32% of their mean size.", "parts_in_r²SCAN_eV": {"initial_state": 0.16, "screening": -0.63}, "alignment_and_images_included_in_r²SCAN_eV": -0.02, "reference_sites_in_r²SCAN": [{"neighbours": "6 O at 2.06 to 2.07 Å", "Bader_charge_e": 2.58}]}, {"line": "O 1s", "atom": "O7", "which": "of the O at and around the defect, the one with the largest initial-state shift, which is on or near a site of its own, 2.9 Å from the nearest part of the defect", "neighbours_in_r²SCAN": "3 Sn at 2.07 to 2.08 Å", "Bader_charge_in_r²SCAN_e": -1.28, "against": "the line of O in the perfect crystal", "shift_eV": {"r²SCAN": -0.05, "HSE06": -0.05, "PBEsol": 0.01}, "agreement_between_methods": "The three methods agree that it's within 0.1 eV of zero. They span 0.06 eV.", "parts_in_r²SCAN_eV": {"initial_state": 0.17, "screening": -0.22}, "alignment_and_images_included_in_r²SCAN_eV": -0.02, "reference_sites_in_r²SCAN": [{"neighbours": "3 Sn at 2.06 to 2.07 Å", "Bader_charge_e": -1.29}]}, {"line": "Sn 3d", "atom": "Sn3", "which": "of the Sn at and around the defect, the one with the largest initial-state shift, which is on or near a site of its own, 2.0 Å from the nearest part of the defect", "neighbours_in_r²SCAN": "5 O at 2.06 to 2.07 Å", "Bader_charge_in_r²SCAN_e": 2.22, "against": "the line of Sn in the perfect crystal", "note": "With the hole the far atoms feel only part of the charge that they do of a hole in the perfect crystal (51% in r²SCAN, 49% in HSE06 and 46% in PBEsol). So some charge may have fallen towards that hole, or another final state may lie close by, and this shift is less sure.", "shift_eV": {"r²SCAN": -0.27, "HSE06": -0.25, "PBEsol": -0.17}, "agreement_between_methods": "The three methods agree on the sign. They span 0.10 eV, or 43% of their mean size.", "parts_in_r²SCAN_eV": {"initial_state": 0.33, "screening": -0.6}, "alignment_and_images_included_in_r²SCAN_eV": -0.02, "reference_sites_in_r²SCAN": [{"neighbours": "6 O at 2.06 to 2.07 Å", "Bader_charge_e": 2.58}]}], "structure_in_r²SCAN": {"shape": "A 3-fold site of O is empty.", "largest_force_eV_per_Å": 0.03, "triplet_above_the_closed_shell_at_this_structure_and_k_point_eV": 1.54, "nearest_and_most_shifted_atoms": {"columns": "atom, x, y and z (Å from the defect's middle), Bader charge (e), and initial-state shift (eV; O 1s and Sn 3d) from its own site in the perfect crystal, or for one of the defect's own atoms from its reference", "rows": ["Sn1 -0.889 0.886 1.561 +2.12 +0.16", "Sn2 -0.890 0.887 -1.562 +2.12 +0.16", "Sn3 1.442 -1.440 0.000 +2.22 +0.33", "O4 -1.860 1.856 0.000 -1.26 +0.03", "O5 0.502 -2.353 -1.596 -1.28 +0.17", "O6 0.502 -2.354 1.597 -1.28 +0.16", "O7 2.357 -0.502 -1.597 -1.28 +0.17", "O8 2.358 -0.502 1.597 -1.28 +0.17", "O9 0.560 2.365 1.584 -1.28 +0.06", "O10 0.560 2.364 -1.584 -1.28 +0.06", "O11 -2.368 -0.561 -1.584 -1.28 +0.06", "O12 -2.369 -0.561 1.585 -1.28 +0.06", "O13 0.008 -0.010 -3.210 -1.28 -0.02", "O14 0.008 -0.010 3.211 -1.28 -0.02", "O15 -1.858 -2.922 0.000 -1.29 +0.00", "O16 2.926 1.856 0.000 -1.29 +0.00"]}, "primitive_cell_Å": ["0.0000 0.0000 3.2007", "4.7596 0.0000 0.0000", "0.0000 4.7596 0.0000"], "supercell_matrix": [[-2, 2, -1], [2, -1, -2], [-2, -2, 1]], "nearest_image_Å": 12.4}, "run_times": ["r²SCAN relaxation in VASP, with core levels and a triplet's single point (119 atoms): 1,375 s on 16 vCPUs (AMD EPYC).", "r²SCAN relaxation of the perfect cell in VASP, with core levels (120 atoms): 275 s on 16 vCPUs (AMD EPYC).", "r²SCAN single point in VASP, and its Bader charges in critic2, 2 runs (119 to 120 atoms): 165 to 169 s each on 16 vCPUs (AMD EPYC).", "r²SCAN single points without a core hole and with each, in VASP, from a semilocal warm-up, 3 runs (119 to 120 atoms): 376 to 654 s each on 16 vCPUs (AMD EPYC, Intel Xeon).", "HSE06 single point without a core hole, in VASP, from a semilocal warm-up, 2 runs (119 to 120 atoms): 596 to 693 s each on 16 vCPUs (AMD EPYC).", "HSE06 single point with a core hole, in VASP, from a semilocal warm-up, 5 runs (119 to 120 atoms): 643 to 1,626 s each on 16 vCPUs (AMD EPYC, Intel Xeon).", "PBEsol single points without a core hole and with each, in VASP, from a semilocal warm-up, 3 runs (119 to 120 atoms): 220 to 351 s each on 16 vCPUs (AMD EPYC).", "PBEsol single point without a core hole, in VASP, from a semilocal warm-up (120 atoms): 95 s on 16 vCPUs (Intel Xeon)."]}